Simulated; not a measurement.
{"formula": "Na5Ti2Si2O9(PO4)", "space_group": "P-1", "property": "electric field gradients and quadrupole couplings", "method": {"name": "r²SCAN", "program": "dft", "known_error": "In our tests on 74 crystals, 83 quadrupole couplings of various elements lay typically 10% from the measured ones, and within 25% four times in five, though small ones can be far off."}, "notes": ["The gradients are for atoms at rest. Vzz is the tensor's principal value of largest size. A coupling is the size of eQVzz/h, for the isotope's tabulated quadrupole moment Q (Stone, IAEA, INDC(NDS)-0833, 2021). A site's number counts its element's sites in the structure's order.", "The remaining notes are on the crystal's structure and ground state.", "In a wide-gap oxide of Ti, V, Nb, Ta, Mo or W, the gap in r²SCAN is typically 0 to 15% below the measured edge of absorption, by our tests."], "caution": "Some of these results are doubtful; see the notes after them.", "structure": {"cell": {"a": 5.393, "b": 7.086, "c": 14.453, "alpha": 99.94, "beta": 96.61, "gamma": 90.6}, "sites": [["Na", "2i", 0.1753, 0.4223, 0.2323], ["Na", "2i", 0.2431, 0.7414, 0.4166], ["Na", "2i", 0.2425, 0.1192, 1.0024], ["Na", "2i", 0.3229, 0.0316, 0.638], ["Na", "2i", 0.3261, 0.5401, 0.6032], ["Ti", "2i", 0.1729, 0.9299, 0.2216], ["Ti", "2i", 0.2229, 0.6176, 0.0105], ["Si", "2i", 0.3233, 0.7953, 0.8233], ["Si", "2i", 0.3529, 0.3585, 0.8019], ["P", "2i", 0.1778, 0.2263, 0.4311], ["O", "2i", 0.0524, 0.8721, 0.7919], ["O", "2i", 0.082, 0.4236, 0.0682], ["O", "2i", 0.0986, 0.2388, 0.7562], ["O", "2i", 0.1022, 0.7753, 0.5592], ["O", "2i", 0.1374, 0.829, 0.0911], ["O", "2i", 0.2345, 0.0343, 0.3647], ["O", "2i", 0.2511, 0.4014, 0.3888], ["O", "2i", 0.3197, 0.5703, 0.7687], ["O", "2i", 0.3313, 0.2304, 0.5279], ["O", "2i", 0.3606, 0.7999, 0.9358], ["O", "2i", 0.4121, 0.3937, 0.9173], ["O", "2i", 0.411, 0.7278, 0.2501], ["O", "2i", 0.4541, 0.0942, 0.2113]], "relaxed_in": "r²SCAN", "starting_structure": "a calculated one from the Materials Project"}, "values": {"sites": {"Na1": {"Vzz_1e21_V_per_m2": 1.71, "asymmetry": 0.62, "Vzz_axis": "at 87° to its shortest bond (to O)", "isotope": "23Na", "quadrupole_coupling_size_MHz": 4.31, "highest_NQR_line_MHz": 2.29}, "Na2": {"Vzz_1e21_V_per_m2": 0.91, "asymmetry": 0.93, "Vzz_axis": "at 82° to its shortest bond (to O)", "isotope": "23Na", "quadrupole_coupling_size_MHz": 2.28, "highest_NQR_line_MHz": 1.29}, "Na3": {"Vzz_1e21_V_per_m2": 1.6, "asymmetry": 0.41, "Vzz_axis": "at 82° to its shortest bond (to O)", "isotope": "23Na", "quadrupole_coupling_size_MHz": 4.04, "highest_NQR_line_MHz": 2.07}, "Na4": {"Vzz_1e21_V_per_m2": -1.05, "asymmetry": 0.65, "Vzz_axis": "towards a neighbouring O", "isotope": "23Na", "quadrupole_coupling_size_MHz": 2.64, "highest_NQR_line_MHz": 1.41}, "Na5": {"Vzz_1e21_V_per_m2": -1.33, "asymmetry": 0.59, "Vzz_axis": "at 21° to its shortest bond (to O)", "isotope": "23Na", "quadrupole_coupling_size_MHz": 3.35, "highest_NQR_line_MHz": 1.77}, "Ti1": {"Vzz_1e21_V_per_m2": 1.52, "asymmetry": 0.98, "isotope": "49Ti", "quadrupole_coupling_size_MHz": 9.06, "highest_NQR_line_MHz": 1.74}, "Ti2": {"Vzz_1e21_V_per_m2": -3.02, "asymmetry": 0.35, "isotope": "49Ti", "quadrupole_coupling_size_MHz": 18.0, "highest_NQR_line_MHz": 3.82}, "Si1": {"Vzz_1e21_V_per_m2": 2.35, "asymmetry": 0.28}, "Si2": {"Vzz_1e21_V_per_m2": 2.64, "asymmetry": 0.34}, "P": {"Vzz_1e21_V_per_m2": 2.22, "asymmetry": 0.24}, "O1": {"Vzz_1e21_V_per_m2": 5.19, "asymmetry": 0.03, "isotope": "17O", "quadrupole_coupling_size_MHz": 3.21, "highest_NQR_line_MHz": 0.963}, "O2": {"Vzz_1e21_V_per_m2": -0.96, "asymmetry": 0.93, "isotope": "17O", "quadrupole_coupling_size_MHz": 0.597, "highest_NQR_line_MHz": 0.16}, "O3": {"Vzz_1e21_V_per_m2": 5.6, "asymmetry": 0.23, "isotope": "17O", "quadrupole_coupling_size_MHz": 3.47, "highest_NQR_line_MHz": 1.03}, "O4": {"Vzz_1e21_V_per_m2": 8.3, "asymmetry": 0.07, "isotope": "17O", "quadrupole_coupling_size_MHz": 5.14, "highest_NQR_line_MHz": 1.54}, "O5": {"Vzz_1e21_V_per_m2": -1.84, "asymmetry": 0.98, "isotope": "17O", "quadrupole_coupling_size_MHz": 1.14, "highest_NQR_line_MHz": 0.303}, "O6": {"Vzz_1e21_V_per_m2": 9.36, "asymmetry": 0.11, "isotope": "17O", "quadrupole_coupling_size_MHz": 5.79, "highest_NQR_line_MHz": 1.73}, "O7": {"Vzz_1e21_V_per_m2": 8.62, "asymmetry": 0.09, "isotope": "17O", "quadrupole_coupling_size_MHz": 5.34, "highest_NQR_line_MHz": 1.6}, "O8": {"Vzz_1e21_V_per_m2": 7.27, "asymmetry": 0.28, "isotope": "17O", "quadrupole_coupling_size_MHz": 4.5, "highest_NQR_line_MHz": 1.33}, "O9": {"Vzz_1e21_V_per_m2": 8.35, "asymmetry": 0.11, "isotope": "17O", "quadrupole_coupling_size_MHz": 5.17, "highest_NQR_line_MHz": 1.55}, "O10": {"Vzz_1e21_V_per_m2": 4.47, "asymmetry": 0.41, "isotope": "17O", "quadrupole_coupling_size_MHz": 2.77, "highest_NQR_line_MHz": 0.805}, "O11": {"Vzz_1e21_V_per_m2": 4.95, "asymmetry": 0.68, "isotope": "17O", "quadrupole_coupling_size_MHz": 3.07, "highest_NQR_line_MHz": 0.856}, "O12": {"Vzz_1e21_V_per_m2": 5.13, "asymmetry": 0.34, "isotope": "17O", "quadrupole_coupling_size_MHz": 3.18, "highest_NQR_line_MHz": 0.932}, "O13": {"Vzz_1e21_V_per_m2": 5.57, "asymmetry": 0.16, "isotope": "17O", "quadrupole_coupling_size_MHz": 3.44, "highest_NQR_line_MHz": 1.03}}}, "ground_state": {"method": "r²SCAN", "program": "dft", "energy_above_hull_meV_per_atom": 0, "magnetic_order": "none"}, "notes_on_the_results": {"notes": ["Where the asymmetry is near 1, Vzz's sign and axis say little."]}, "run_times": {"this_property": ["r²SCAN single point with electric field gradients (46 atoms, 80 k-points): 21 s on 16 vCPUs (AMD EPYC)."]}}